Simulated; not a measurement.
{"formula": "Ce4Tm11S22", "space_group": "C2/m", "property": "surface energy and work function", "of": {"face": "(1 0 0)", "terminations": ["S, with Tm at 0.55 Å beneath it as cut", "S, with Tm at 0.32 Å and S at 1.49 Å beneath it as cut"]}, "method": {"name": "r²SCAN on a slab", "program": "our DFT code", "known_error": "In our r²SCAN tests on four faces of Fe and Ni, work functions were 0.25 to 1.0 eV too low, and Fe's mean surface energy matched measurement; other magnets' are untested."}, "notes": ["The slab was started in the crystal's magnetic order, and no other was tried at the face.", "Its f electrons can settle in other orbitals than the crystal's, which isn't checked directly. In our tests that moved a metal's surface energy by about 0.1 J/m², and made an oxide's far too high.", "The surface stress is rough: in our test on one face of a metal, it went from 0.8 to 1.9 N/m with the mesh and the thickness.", "The moments are sizes, for each element's outermost atoms, however deep those lie. Each is within a sphere whose radius is about 0.4 of its atom's shortest bond, so a change in that bond at the face changes the value by that alone.", "The cut breaks 9.0 Tm–S (2.62 to 2.74 Å) and 4.5 Ce–S (3.03 Å) bonds per nm², for the two new faces together.", "The slab's two sides differ, so its energy and stress are their means, and any pair of numbers is in the order of the terminations.", "The slab is bare and stoichiometric. A learned potential (PET-OMat) chose its cut and starting positions, from which r²SCAN relaxed it, with its middle held. A reconstruction may have been missed, and no other thickness was tried.", "The remaining notes are on the crystal's structure and ground state.", "Tm is calculated as trivalent, with its 4f electrons held in the core, so their moment and levels are left out. Its PAW file is pslibrary's, regenerated with an added f projector that was set by agreement with VASP.", "r²SCAN leaves the 4f electron of trivalent Ce at the Fermi level, which can make an insulator a metal. A partly filled 4f shell has several states in r²SCAN, and a calculation can end in one that is up to 0.1 eV per atom above the lowest.", "r²SCAN can give a metal moments that are too large, or that the real one lacks, and can choose the wrong order."], "caution": "Some of these results are doubtful; see the notes after them.", "values": {"mean_surface_energy_J_per_m2": 0.97, "work_function_eV": [3.99, 4.3], "mean_tensile_surface_stress_averaged_over_directions_N_per_m": 0.1, "outer_atoms_move_out_from_slab_middle_A": [{"S": -0.11}, {"S": 0.06}], "moment_within_spheres_of_topmost_atoms_μB": [{"Ce": 1.0}, {"Ce": 1.01}], "their_moment_within_spheres_in_the_crystal_μB": [{"Ce": 1.01}, {"Ce": 1.01}]}, "structure": {"cell": {"a": 38.855, "b": 3.922, "c": 11.272, "beta": 91.44}, "sites": [["Ce", "4i", 0.1048, 0, 0.0123], ["Ce", "4i", 0.3671, 0, 0.3492], ["Tm", "2a", 0, 0, 0], ["Tm", "4i", 0.0699, 0, 0.3608], ["Tm", "4i", 0.2027, 0, 0.9416], ["Tm", "4i", 0.2637, 0, 0.3525], ["Tm", "4i", 0.3421, 0, 0.6994], ["Tm", "4i", 0.4619, 0, 0.2698], ["S", "4i", 0.008, 0, 0.2403], ["S", "4i", 0.0872, 0, 0.753], ["S", "4i", 0.1351, 0, 0.4504], ["S", "4i", 0.1691, 0, 0.1514], ["S", "4i", 0.1897, 0, 0.6907], ["S", "4i", 0.255, 0, 0.1197], ["S", "4i", 0.2802, 0, 0.5901], ["S", "4i", 0.3497, 0, 0.092], ["S", "4i", 0.407, 0, 0.7862], ["S", "4i", 0.4442, 0, 0.4927], ["S", "4i", 0.4537, 0, 0.0307]], "relaxed_in": "r²SCAN", "starting_structure": "a calculated one from the Materials Project", "slab": {"atoms": 74, "thickness_A": 19.4, "surface_cell": {"a": 7.84, "b": 11.27, "gamma": 89.9}}}, "ground_state": {"method": "r²SCAN", "program": "our DFT code", "energy_above_hull_meV_per_atom": 0, "magnetic_order_without_the_4f_moments_of_Tm": "antiferromagnetic", "kind_of_order_is_decided_in_this_method": false}, "notes_on_the_results": {"notes": ["Those differ slightly, which adds to the error of any difference between the runs, and can by itself fail a check.", "Another cut of this face gives 0.89 J/m², as the mean of its two sides.", "The remaining notes are on the crystal's structure and ground state.", "The magnetic order is undecided, since the lowest states are too close to rank with confidence.", "The ground state's Fermi level lies about 0.8 eV above a gap of about 0.9 eV, with 5 electrons between them for every 37 atoms."]}, "run_times": {"this_property": ["The learned potential PET-OMat, first guess at the structure, which DFT may not use (74 atoms): 9 s on 4 vCPUs (AMD EPYC).", "The learned potential PET-OMat, screening and relaxations of candidate slabs, 6 runs: from 10 s (at most 96 atoms) to 14 min (at most 172 atoms, 9 faces) on 16 vCPUs, summing to 23 min.", "Our DFT code, r²SCAN relaxation in a fixed cell, 4 runs (74 atoms, spin-polarised, cell with vacuum): from 6.3 min (10 k-points, 4 steps) to 32 min (20 k-points, 6 steps) on 16 vCPUs, summing to 69 min.", "Our DFT code, r²SCAN relaxation in a fixed cell (148 atoms, 10 k-points, spin-polarised, cell with vacuum, 6 steps): 16 min on 32 vCPUs (AMD EPYC).", "Our DFT code, r²SCAN single point, 6 runs (spin-polarised): from 7.4 min (74 atoms, 21 k-points, cell with vacuum) to 40 min (148 atoms, 21 k-points, cell with vacuum) on 32 vCPUs (Intel Xeon), summing to 2.0 h.", "Our DFT code, r²SCAN single point, 3 runs (74 atoms, spin-polarised, cell with vacuum): from 7.1 min (21 k-points) to 16 min (35 k-points) on 16 vCPUs, summing to 38 min.", "Our DFT code, r²SCAN relaxation in a fixed cell, with its SCF unconverged (74 atoms, 20 k-points, spin-polarised, cell with vacuum): 64 min on 16 vCPUs (AMD EPYC).", "Our DFT code, r²SCAN relaxation in a fixed cell (74 atoms, 20 k-points, spin-polarised, cell with vacuum, 6 steps): 3.4 h on 32 vCPUs (AMD EPYC).", "Together these used 234 vCPU-hours.", "These runs were for 6 cuts of its faces together."]}}